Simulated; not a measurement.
{"formula": "HfTi3Nb2", "space_group": "C2/m", "property": "relaxed structure and formation energy", "method": {"name": "r²SCAN", "program": "dft", "known_error": "On alloys and other crystals with few anions or none in our tests, it missed measured formation enthalpies by 0.05 eV per atom and volumes by 1.5% on average. Its competing phases and elements may have used any of our builds. Put on one zero, their energies agreed within 0.13 meV per atom in nine of ten, but about one magnetic run in fifty ended in another state."}, "notes": ["The values with spin–orbit coupling rest on a further run, with no atom moved and the spins started along c. All the others leave it out.", "The hull is built from a list of measured and predicted phases of these elements, in the same method. Most of those were relaxed by a learned potential and then loosely by DFT, which in a few left the potential's cell as it was.", "In our tests the cohesive energies of 22 transition metals missed by 0.4 eV per atom on average, and a compound carries its elements' errors in proportion.", "The states at the Fermi level are averaged over about 0.1 eV.", "A label such as Ti1 counts that element's sites, in the structure's order.", "The formation energy is relative to hcp Hf, ω-Ti (lower in r²SCAN than its usual form) and bcc Nb.", "Our list of phases has no other structure of this formula, so none was compared.", "r²SCAN can give a metal moments that are too large, or that the real one lacks, and can choose the wrong order."], "structure": {"cell": {"a": 10.056, "b": 4.749, "c": 9.286, "beta": 93.41}, "sites": [["Hf", "4i", 0.0874, 0, 0.3735], ["Ti", "4i", 0.0859, 0, 0.887], ["Ti", "4i", 0.254, 0, 0.1214], ["Ti", "4i", 0.4054, 0, 0.3804], ["Nb", "4i", 0.2431, 0, 0.6484], ["Nb", "4i", 0.4195, 0, 0.8777]], "relaxed_in": "r²SCAN", "before_relaxation": {"source": "a calculated one from the Alexandria database", "space_group": "C2/m", "cell": {"a": 9.894, "b": 4.66, "c": 9.53, "beta": 90.39}, "sites": [["Hf", "4i", 0.0877, 0, 0.3706], ["Ti", "4i", 0.0776, 0, 0.8807], ["Ti", "4i", 0.2475, 0, 0.1116], ["Ti", "4i", 0.4017, 0, 0.374], ["Nb", "4i", 0.2322, 0, 0.6395], ["Nb", "4i", 0.4137, 0, 0.8728]]}}, "values": {"formation_energy_eV_per_atom": 0.08, "energy_above_hull_meV_per_atom": 89, "cohesive_energy_eV_per_atom": 5.47, "band_gap_eV": 0.0, "states_at_fermi_level_per_eV_per_atom": 1.28, "unenhanced_sommerfeld_coefficient_mJ_per_K2_per_mol_of_atoms": 3.03, "density_g_per_cm3": 7.62, "volume_Å3_per_atom": 18.45, "magnetic_order": "antiferromagnetic", "kind_of_order_is_decided_in_this_method": true, "net_moment_μB_per_formula_unit": 0.0, "formation_energy_with_spin_orbit_eV_per_atom": 0.078, "band_gap_with_spin_orbit_eV": 0.0, "states_at_fermi_level_with_spin_orbit_per_eV_per_atom": 1.29, "dimensions_of_bonding": 3, "is_polar": false, "nearest_neighbours_Å": {"Ti–Ti": 2.68, "Nb–Nb": 2.69, "Hf–Ti": 2.9}, "neighbours": {"Hf": "7 Ti at 2.90 to 3.29 Å, 6 Nb (3 at 2.91 to 2.94 and 3 at 3.32 to 3.33 Å) and 1 Hf at 3.02 Å", "Ti1": "7 Ti (4 at 2.68 to 2.87 and 3 at 3.42 to 3.44 Å), 6 Nb at 2.80 to 3.36 Å and 1 Hf at 2.90 Å", "Ti2": "7 Ti (4 at 2.68 to 2.87 and 3 at 3.27 to 3.42 Å), 6 Nb at 2.89 to 3.28 Å and 1 Hf at 2.96 Å", "Ti3": "4 Ti (1 at 2.77, 1 at 2.84 and 2 at 3.44 Å), 4 Nb (2 at 2.81 and 2 at 3.06 Å) and 5 Hf (2 at 3.00, 1 at 3.19 and 2 at 3.29 Å)", "Nb1": "1 Nb at 2.69 Å, 6 Ti at 2.80 to 3.19 Å and 4 Hf (1 at 2.91, 2 at 2.94 and 1 at 3.32 Å)", "Nb2": "2 Nb at 2.69 and 2.71 Å, 10 Ti at 2.89 to 3.36 Å and 2 Hf at 3.33 Å"}, "lowest_mixture_of_other_formulas": [{"formula": "HfTi2", "space_group": "P6/mmm", "share_of_atoms": 0.5, "formation_energy_eV_per_atom": -0.017, "structure_is_from": "OQMD"}, {"formula": "Nb", "share_of_atoms": 0.333}, {"formula": "Ti", "share_of_atoms": 0.167}], "energy_above_that_mixture_meV_per_atom": 89}, "notes_on_the_results": {"notes": ["DFT reaches this structure both by itself and after a learned potential has taken the relaxation's first steps. No distortion of lower symmetry was looked for, except any that an order of spins or orbitals brings, so the crystal may be unstable against one."]}, "run_times": {"relaxation_and_ground_state": ["The learned potential PET-MAD, first guess at the structure, which DFT may not use (12 atoms): 12 s on 4 vCPUs (AMD EPYC).", "r²SCAN single point (12 atoms, 50 k-points, spin-polarised): 47 s on 4 vCPUs (Intel Xeon).", "r²SCAN single point, 40 runs: from 8 s (12 atoms, 243 k-points, light settings) to 5.0 min (24 atoms, 120 k-points, spin-polarised, light settings) on 16 vCPUs, summing to 51 min.", "r²SCAN relaxation, 3 runs (spin-polarised): from 47 s (12 atoms, 72 k-points, 11 steps) to 1.9 min (24 atoms, 96 k-points, 7 steps) on 16 vCPUs (Intel Xeon), summing to 4.1 min.", "r²SCAN single point (12 atoms, 50 k-points, spin-polarised): 9.3 min on 4 vCPUs (Intel Xeon).", "r²SCAN single point, 3 runs (spin-polarised, light settings): from 3.3 min (24 atoms, 120 k-points) to 4.2 min (12 atoms, 243 k-points) on 16 vCPUs (Intel Xeon), summing to 11 min.", "r²SCAN single point with band energies (24 atoms, 242 k-points, bands at 173 k-points, spin-polarised): 3.2 min on 16 vCPUs (Intel Xeon).", "r²SCAN single point with density of states (24 atoms, 54 k-points, 432-point k-mesh for the density of states, spin-polarised): 61 s on 16 vCPUs (Intel Xeon).", "r²SCAN+SOC single point with density of states (24 atoms, 54 k-points, 432-point k-mesh for the density of states): 5.1 min on 16 vCPUs (Intel Xeon).", "Together these used 21 vCPU-hours."]}}